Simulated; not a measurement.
{"formula": "Y3ZrO6", "space_group": "R-3", "property": "surface energy and band edges", "of": {"face": "(2 1 -3 1)", "terminations": ["2 O, with O at 0.21 Å and YO at 0.42 Å beneath it as cut", "O, with O at 0.08 Å and Zr at 0.49 Å beneath it as cut"]}, "method": {"name": "r²SCAN on a slab", "program": "dft"}, "notes": ["The cut parts a slightly buckled plane of atoms, and a face that ends in the whole plane can have very different values.", "The cut breaks 12.4 Y–O (2.28 to 2.36 Å) and 3.1 Zr–O (2.09 to 2.25 Å) bonds per nm², for the two new faces together.", "The slab's two sides differ, so its energy and stress are their means, and any pair of numbers is in the order of the terminations.", "The slab is bare and stoichiometric. A learned potential (PET-OMat) chose its cut."], "caution": "Some of these results are doubtful; see the notes after them.", "values": {"mean_surface_energy_J_per_m2": null, "ionisation_energy_eV": null, "electron_affinity_eV": null}, "structure": {"cell": {"a": 9.476, "c": 11.17}, "sites": [["Y", "18f", 0.0368, 0.256, 0.2166], ["Zr", "3a", 0, 0, 0], ["Zr", "3b", 0, 0, 0.5], ["O", "18f", 0.0289, 0.2278, 0.4151], ["O", "18f", 0.032, 0.1871, 0.8849]], "relaxed_in": "r²SCAN", "starting_structure": "a calculated one from the Alexandria database", "slab": {"atoms": 120, "thickness_A": 17.9, "surface_cell": {"a": 6.62, "b": 14.65, "gamma": 92.0}}}, "ground_state": {"method": "r²SCAN", "program": "dft", "energy_above_hull_meV_per_atom": 88, "magnetic_order": "none"}, "notes_on_the_results": {"notes": ["As cut, the slab seems to have an electric field inside, from a polar cut or from charge that passes between its sides, and it wasn't relaxed. Another termination of this face needn't have one. Such a field tilts a slab's levels, and makes its energy depend on its thickness. So its figures are unreliable, and none is given as a value.", "The remaining notes are on the crystal's structure and ground state.", "In r²SCAN, a gap as narrow as this crystal's is often half the real one, or less."], "on_the_method": {"known_error": "None applies, since it gives no value."}}, "run_times": {"this_property": ["The learned potential PET-OMat, first guess at the structure, which DFT may not use (20 atoms): 12 s on 4 vCPUs (AMD EPYC).", "The learned potential PET-OMat, screening and relaxations of candidate slabs, 4 runs (at most 128 atoms): from 87 s (1 face) to 6.4 min (14 faces) on 16 vCPUs (Intel Xeon), summing to 12 min.", "r²SCAN relaxation in a fixed cell, 10 runs (cell with vacuum): from 88 s (60 atoms, 24 k-points, 6 steps) to 9.1 min (100 atoms, 24 k-points, 9 steps) on 16 vCPUs, summing to 37 min.", "r²SCAN single point, 21 runs: from 13 s (60 atoms, 6 k-points, cell with vacuum) to 10 min (100 atoms, 54 k-points, cell with vacuum) on 16 vCPUs, summing to 60 min.", "r²SCAN single point, 2 runs (20 atoms, 120 k-points): 36 to 39 s each on 4 vCPUs (Intel Xeon).", "HSE06 single point with band energies (20 atoms, 54 k-points, bands at 2 k-points): 30 s on 16 vCPUs (Intel Xeon).", "r²SCAN single point with band energies, 2 runs (20 atoms, bands at 1 k-point): 12 s (54 k-points) and 12 s (81 k-points) on 4 vCPUs (AMD EPYC).", "r²SCAN single point with band energies, 2 runs (bands at 17 k-points, cell with vacuum): 2.1 min (120 atoms, 10 k-points) and 2.2 min (100 atoms, 15 k-points) on 16 vCPUs.", "HSE06 single point, 4 runs (cell with vacuum): from 3.3 min (60 atoms, 6 k-points) to 10 min (80 atoms, 6 k-points) on 16 vCPUs (Intel Xeon), summing to 28 min.", "Together these used 38 vCPU-hours.", "These runs were for 5 cuts of its faces together."]}}